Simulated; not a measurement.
{"formula": "Ag2CrSe2F", "space_group": "Pmmn", "property": "relaxed structure and formation energy", "method": {"name": "r²SCAN", "program": "dft", "known_error": "On magnetic metals in our tests, it missed measured formation enthalpies by 0.08 eV per atom and volumes by 2% on average. Its competing phases and elements may have used one too. Put on one zero, their energies agreed within 0.13 meV per atom in nine of ten, but about one magnetic run in fifty ended in another state."}, "notes": ["A learned potential took the relaxation's first steps, and DFT finished it. No distortion of lower symmetry was looked for, except any that an order of spins or orbitals brings, so the crystal may be unstable against one.", "The hull is built from a list of measured and predicted phases of these elements, in the same method. Most of those were relaxed by a learned potential and then loosely by DFT, which in a few left the potential's cell as it was.", "In our tests the cohesive energies of 22 transition metals missed by 0.4 eV per atom on average, and a compound carries its elements' errors in proportion.", "A label such as Ag1 counts that element's sites, in the structure's order.", "Our list of phases has no other structure of this formula, so none was compared.", "r²SCAN can give a metal moments that are too large, or that the real one lacks, and can choose the wrong order."], "caution": "Some of these results are doubtful; see the notes after them.", "structure": {"origin_choice": 2, "cell": {"a": 3.697, "b": 4.971, "c": 11.994}, "sites": [["Ag", "2a", 0.25, 0.25, 0.0869], ["Ag", "2a", 0.25, 0.25, 0.8107], ["Cr", "2a", 0.25, 0.25, 0.4089], ["Se", "2b", 0.25, 0.75, 0.4458], ["Se", "2b", 0.25, 0.75, 0.7394], ["F", "2b", 0.25, 0.75, 0.0431]], "relaxed_in": "r²SCAN", "before_relaxation": {"source": "a calculated one, made by putting other elements into a structure from the Materials Project or the Crystallography Open Database and relaxing it with the learned potential PET-OMat", "space_group": "Pmmn", "origin_choice": 2, "cell": {"a": 3.693, "b": 4.96, "c": 12.346}, "sites": [["Ag", "2a", 0.25, 0.25, 0.0918], ["Ag", "2a", 0.25, 0.25, 0.8093], ["Cr", "2a", 0.25, 0.25, 0.409], ["Se", "2b", 0.25, 0.75, 0.4497], ["Se", "2b", 0.25, 0.75, 0.737], ["F", "2b", 0.25, 0.75, 0.0408]]}}, "values": {"formation_energy_eV_per_atom": -0.768, "energy_above_hull_meV_per_atom": 224, "cohesive_energy_eV_per_atom": 3.29, "band_gap_eV": 0.0, "states_at_fermi_level_per_eV_per_atom": 0.018, "unenhanced_sommerfeld_coefficient_mJ_per_K2_per_mol_of_atoms": 0.04, "density_g_per_cm3": 6.7, "volume_Å3_per_atom": 18.37, "magnetic_order": "ferromagnetic", "kind_of_order_is_decided_in_this_method": false, "net_moment_μB_per_formula_unit": 3.0, "dimensions_of_bonding": 3, "is_polar": false, "nearest_neighbours_Å": {"Ag–F": 2.42, "Cr–Se": 2.52}, "neighbours": {"Ag1": "4 F (2 at 2.42 and 2 at 2.54 Å) and 2 Se at 2.78 Å [AgF₄Se₂ octahedron, uneven bonds, angles 82 to 100°]", "Ag2": "2 F at 2.55 Å and 2 Se at 2.63 Å [AgF₂Se₂, with angles of 93, 103 and 142°]", "Cr": "6 Se (2 at 2.52, 2 at 2.54 and 2 at 2.57 Å) [CrSe₆ octahedron, angles 83 to 97°]", "Se1": "4 Cr (2 at 2.52 and 2 at 2.54 Å)", "Se2": "2 Cr at 2.57 Å and 4 Ag (2 at 2.63 and 2 at 2.78 Å)", "F": "6 Ag (2 at 2.42, 2 at 2.54 and 2 at 2.55 Å)"}, "shortest_distances_of_other_pairs_Å": {"Ag–Ag": 3.31, "Cr–Cr": 3.7, "Ag–Cr": 3.86}, "lowest_mixture_of_other_formulas": [{"formula": "AgCrSe2", "space_group": "R3m", "share_of_atoms": 0.444, "formation_energy_eV_per_atom": -0.58, "structure_is_from": "the Materials Project"}, {"formula": "Ag2Se", "space_group": "P2_12_12_1", "share_of_atoms": 0.333, "formation_energy_eV_per_atom": -0.132, "structure_is_from": "the Materials Project"}, {"formula": "CrF3", "space_group": "R-3c", "share_of_atoms": 0.222, "formation_energy_eV_per_atom": -3.105, "structure_is_from": "the Materials Project"}], "energy_above_that_mixture_meV_per_atom": 224}, "notes_on_the_results": {"notes": ["The states at the Fermi level are averaged over about 0.1 eV. The mesh of k-points doesn't resolve so few, so they and the Sommerfeld coefficient are only rough.", "Another state ties with parallel spins, which are shown by convention.", "Through its 2 Se and 4 F, Ag1 shares edges with 11 Ag and 1 Cr, and corners with 4 Ag (Ag–F–Ag 156 to 177°) and 2 Cr. Through its 2 Se and 2 F, Ag2 shares edges with 5 Ag, and corners with 6 Ag (Ag–F/Se–Ag 93 to 177°) and 4 Cr. Through its 6 Se, Cr shares edges with 1 Ag and 6 Cr, and corners with 6 Ag and 2 Cr (Cr–Se–Cr 160°).", "The formation energy is relative to fcc Ag, antiferromagnetic bcc Cr, trigonal Se and F₂ molecules.", "The magnetic order is undecided, since the lowest states are too close to rank with confidence.", "Any gap is under 0.05 eV, as the valence and conduction bands touch or nearly do.", "Its bands, in r²SCAN, touch or overlap only slightly, and that functional can close a real gap."]}, "run_times": {"relaxation_and_ground_state": ["r²SCAN single point, 7 runs (12 atoms): from 13 s (140 k-points, light settings) to 33 s (180 k-points, spin-polarised, light settings) on 4 vCPUs (AMD EPYC), summing to 2.9 min.", "r²SCAN single point, 10 runs (spin-polarised): from 10 s (12 atoms, 192 k-points, light settings) to 61 s (48 atoms, 40 k-points, light settings) on 16 vCPUs (AMD EPYC), summing to 4.4 min.", "r²SCAN relaxation, 2 runs (12 atoms, spin-polarised): 17 s (80 k-points, 7 steps) and 31 s (160 k-points, 3 steps) on 16 vCPUs (AMD EPYC).", "r²SCAN single point with band energies, 3 runs (12 atoms, 480 k-points, spin-polarised): from 20 s (bands at 4 k-points) to 41 s (bands at 202 k-points) on 16 vCPUs (AMD EPYC), summing to 84 s.", "Together these used 2.0 vCPU-hours."]}}